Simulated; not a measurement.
{"formula": "AgCd2AlS4", "space_group": "I-42m", "property": "point defect", "of": {"defect": "F on S's site"}, "method": {"name": "r²SCAN supercell at one k-point, searched from several starting structures in PBEsol, corrected for its size, and set against HSE06's band edges", "program": "VASP 6.6.1, with our DFT code for the band edges and the permittivity, and pydefect 0.10.1 for the correction"}, "notes": ["Charges from +1 to −1 were calculated, in a supercell of 48 atoms whose images lie 10.7 Å apart. There, at one mean-value k-point, away from Γ, VASP relaxed twelve defect structures with PBEsol, and then, with r²SCAN, the best at each charge that the defect held. A relaxation stops, often at its first step in the second functional, once it is predicted to gain under 4 meV more in the first or 8 meV in the second, and that gain is counted. One that runs out of steps may have up to 50 meV left. The size correction (after Kumagai and Oba) uses a static permittivity of 8.3 to 8.6 by axis.", "F₂ is taken as no richer than at 1000 K and 1 bar, and all else is at 0 K.", "The remaining notes are on the crystal's structure and ground state.", "r²SCAN puts Cu's and Ag's filled d levels too high, so such a compound's gap is typically 0.6 to 1.1 eV too narrow, and can close."], "caution": "Some of these results are doubtful; see the notes after them.", "values": {"host_band_gap_eV": 2.47, "stable_charges": [1, -1], "further_charges_may_be_stable": true, "transition_levels": [{"charges": "+1/-1", "above_valence_band_eV": 1.94, "below_conduction_band_eV": 0.53}], "formation_energy_with_fermi_level_at_valence_band_top_eV": {"+1": 0.2, "-1": 4.09}, "formation_energy_with_fermi_level_in_mid_gap_eV": 1.44, "growth_for_these_energies": {"favours_the_defect": "most", "chemical_potentials_from_elements_at_0_K_eV": {"F": -4.47, "S": -0.79}, "in_equilibrium_with": ["elemental Ag", "solid CdS from the Materials Project", "solid AgAlS₂ from the Materials Project", "solid AlF₃ from the Materials Project", "solid CdAl₂S₄ from the Materials Project"]}}, "structure": {"cell": {"a": 5.818, "c": 10.997}, "sites": [["Ag", "2a", 0, 0, 0], ["Cd", "4d", 0, 0.5, 0.25], ["Al", "2b", 0, 0, 0.5], ["S", "8i", 0.2271, 0.2271, 0.3843]], "relaxed_in": "r²SCAN", "starting_structure": "a calculated one, made by putting other elements into a structure from the Materials Project or the Crystallography Open Database and relaxing it with the learned potential PET-OMat"}, "ground_state": {"method": "r²SCAN", "program": "our DFT code", "energy_above_hull_meV_per_atom": 0, "magnetic_order": "none"}, "notes_on_the_results": {"notes": ["Aligned by the mean electrostatic potential, HSE06's valence-band top lies 0.52 eV below r²SCAN's, and its conduction-band bottom 0.16 eV above r²SCAN's, whose gap is 1.79 eV with the supercell's settings. Unless it is said below, a deep level stays put while those edges move, so its depth changes by that edge's shift.", "The level (+1/−1) is where those two charges cross, but the charge 0 may be stable between them, since the search for a trapped electron found only one that has at most a quarter of its orbital on any one atom, and whose depth this method can't give. Such a carrier can still be a small polaron that one atom shares with its neighbours. By r²SCAN or r²SCAN+rVV10, with the self-interaction taken out, most that we examined had over two thirds of their orbital on seven atoms. The charge of −1 may not be stable at all, since the state at a charge of 0 may lie lower.", "At a charge of +1, it has 1 Al at 1.71 Å and 1 Cd at 2.69 Å, where S had 1 Al at 2.26 Å, 2 Cd at 2.54 Å and 1 Ag at 2.58 Å (of which 1 Ag is now 3.48 Å away and 1 Cd is now 3.26 Å away), and lies 0.6 Å off the site. At a charge of −1, it has 1 Al at 1.68 Å and 2 Cd at 2.62 Å, where S had 1 Al at 2.26 Å, 2 Cd at 2.54 Å and 1 Ag at 2.58 Å (of which 1 Ag is now 3.00 Å away), and lies 1.1 Å off the site, and 2 Cd atoms have moved 0.7 Å towards the defect's site.", "These further numbers aren't settled. A state at a charge of 0 isn't counted, since a carrier might trap itself more deeply. If it is counted, then by r²SCAN's own states, at +1, 0 and −1, the metastable (+1/0) lies 0.23 eV below the conduction-band bottom. At a charge of 0 the search for a trapped electron found one that is bound by 0.47 eV, but only 23% of it lies on its leading atom. The distortion that traps the electron costs 1.04 eV, so that its light would peak at 0.97 eV.", "Only the nearest neighbours are listed, so longer bonds may be left out. HSE06 often makes so wide a gap too narrow, by a few tenths of an eV or, in the widest, by over 2 eV, so levels may lie further from one edge or both than is given, and one just inside the true gap may be missed. The edges' error also passes into the formation energies of charged states, and of those with a shallow or localised carrier."], "on_the_method": {"known_error": "Twenty donors' levels were 0.15 eV from measured ones on average, but the seven deeper than 0.1 eV were 0.4 off and the worst 1.4; formation energies were 0.5 eV off for Schottky and Frenkel pairs, nearly all in halides, and a like calculation of neutral oxygen vacancies was 0.8 eV off."}}, "run_times": {"this_property": ["Our DFT code, r²SCAN single point (8 atoms, 75 k-points): 7 s on 4 vCPUs (AMD EPYC).", "Our DFT code, HSE06 single point with band energies (8 atoms, 75 k-points, bands at 2 k-points): 58 s on 16 vCPUs (AMD EPYC).", "Our DFT code, r²SCAN single point with band energies (8 atoms, 5×5×5 k-mesh, bands at 4 k-points): 8 s on 4 vCPUs (AMD EPYC).", "Our DFT code, r²SCAN DFPT Γ-point phonons, permittivity and Born charges with their ground state (8 atoms, 75 k-points, further k-points of its own for the field's response): 75 s on 4 vCPUs (Intel Xeon 6975P-C).", "pydefect, finite-size charge corrections, 15 runs: 2 to 3 s each on 4 vCPUs (AMD EPYC), summing to 33 s.", "Its runs, timed or not, include those on the perfect crystal, and any on an element, but not those behind its hull of competing phases."]}}